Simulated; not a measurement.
{"formula": "InCr3S5", "space_group": "C2/m", "property": "phonon spectrum", "method": {"name": "harmonic phonons by finite displacements in r²SCAN", "program": "Our DFT code for the forces and phonopy 4.13 for the interpolation, with our own scripts for the force constants and sums", "known_error": "In our tests of r²SCAN, 11 of 136 crystals with a measured structure had an imaginary mode, and in 7 crystals whose lowest mode was at 20i to 73i cm⁻¹, VASP's lay within 9 cm⁻¹ of it."}, "notes": ["The force constants are from frozen waves at 6 distinct wavevectors, on a superlattice that is at least 6 Å across.", "Its magnetic state has less symmetry than its space group, as has any distortion that comes with it, which can split modes, and where it makes two kinds of one named point, the softer is listed.", "The LO–TO splitting is from Born charges and ε∞ found by perturbation theory in our DFT code with PBEsol+U, on the crystal as relaxed in PBEsol+U, with a U of 2.8 eV on Cr, so the longitudinal modes and the highest frequency are less sure than the rest.", "The optical frequencies at Γ are without the shift of the longitudinal modes.", "The zone's boundary is listed only where a wave doubles the cell.", "The dispersion's lines are in the reciprocal axes of the conventional cell, and run from Γ up to the wave that doubles the primitive cell. A point with * is interpolated, which is least sure for the lowest branches, and can make a real mode imaginary. At ζ = 0 the longitudinal modes have their shift for that direction. On a superlattice under 10 Å across, a low mode with * can be off by half or more, as one was in our test of HfVGe.", "A negative frequency is an imaginary one.", "Wavevectors q are in the reciprocal axes of the conventional cell.", "The remaining notes are on the crystal's structure and ground state.", "r²SCAN can choose the wrong magnetic order, or give one to a crystal that really has none."], "caution": "Some of these results are doubtful; see the notes after them.", "values": {"has_imaginary_modes": true, "most_imaginary_frequency_cm-1": -16, "most_imaginary_at": "q = (1/2, 1/2, 0)", "highest_frequency_cm-1": 385, "optical_frequencies_at_gamma_cm-1": [-14, -8, 38, 42, 51, 59, 83, 99, 105, 107, 114, 136, 143, 151, 155, 160, 166, 177, 196, 216, 224, 243, 248, 253, 255, 258, 265, 273, 276, 278, 288, 290, 291, 295, 299, 302, 306, 309, 313, 316, 324, 326, 330, 336, 338, 344, 346, 354, 358, 374, 376], "highest_longitudinal_frequency_at_gamma_cm-1": 380, "frequencies_at_zone_boundary_cm-1": {"q = (1/2, 1/2, 0)": [-16, -12, 33, 34, 69, 71, 135, 140, 148, 153, 158, 160, 162, 171, 174, 178, 184, 191, 198, 212, 218, 222, 228, 230, 238, 241, 242, 245, 257, 274, 275, 282, 286, 290, 294, 296, 297, 298, 302, 306, 308, 314, 316, 318, 321, 322, 325, 327, 331, 338, 338, 344, 345, 355], "q = (1/2, 1/2, 1/2)": [-14, -14, 33, 34, 69, 71, 136, 141, 150, 155, 157, 160, 166, 170, 172, 176, 182, 183, 205, 211, 221, 223, 226, 229, 236, 240, 245, 249, 260, 264, 270, 284, 287, 293, 293, 296, 299, 300, 306, 309, 311, 314, 316, 316, 319, 322, 323, 324, 331, 337, 340, 343, 344, 356], "q = (1, 0, 1/2)": [-12, -10, 28, 39, 44, 47, 50, 56, 73, 86, 91, 92, 106, 112, 134, 137, 150, 154, 159, 170, 181, 198, 209, 233, 239, 243, 256, 261, 262, 264, 270, 276, 276, 280, 289, 299, 299, 300, 302, 307, 309, 314, 315, 320, 325, 333, 337, 344, 344, 351, 362, 366, 372, 376], "q = (1, 0, 0)": [-11, -10, 27, 39, 42, 50, 51, 62, 74, 82, 88, 109, 113, 118, 124, 143, 151, 156, 159, 160, 175, 182, 212, 229, 243, 243, 249, 261, 262, 269, 275, 276, 277, 288, 289, 293, 301, 302, 303, 306, 310, 313, 315, 321, 327, 332, 338, 344, 345, 347, 356, 362, 377, 385], "q = (0, 0, 1/2)": [-11, -10, 19, 40, 46, 52, 56, 58, 69, 69, 89, 97, 107, 117, 137, 144, 148, 151, 156, 158, 183, 189, 222, 224, 241, 244, 258, 260, 264, 264, 272, 275, 276, 284, 289, 296, 299, 302, 304, 307, 309, 315, 317, 319, 329, 332, 334, 343, 344, 352, 359, 360, 378, 383]}, "dispersion_cm-1": {"(ζ, 0, 0)": {"ζ = 0": [-14, -8, 0, 0, 0, 42, 46, 59, 59, 90, 99, 105, 107, 114, 137, 145, 153, 155, 160, 167, 178, 197, 216, 224, 243, 248, 255, 255, 258, 265, 274, 276, 278, 288, 290, 291, 295, 299, 302, 306, 309, 313, 317, 325, 326, 336, 337, 344, 344, 346, 354, 358, 375, 379], "ζ = 1/2*": [-12, -10, 22, 30, 33, 43, 46, 62, 63, 89, 90, 102, 109, 121, 132, 145, 150, 156, 160, 163, 178, 188, 213, 228, 243, 244, 249, 259, 264, 266, 274, 276, 277, 288, 289, 293, 298, 300, 303, 306, 309, 313, 317, 323, 326, 332, 340, 344, 344, 347, 354, 361, 374, 384], "ζ = 1": [-11, -10, 27, 39, 42, 50, 51, 62, 74, 82, 88, 109, 113, 118, 124, 143, 151, 156, 159, 160, 175, 182, 212, 229, 243, 243, 249, 261, 262, 269, 275, 276, 277, 288, 289, 293, 301, 302, 303, 306, 310, 313, 315, 321, 327, 332, 338, 344, 345, 347, 356, 362, 377, 385]}, "(0, ζ, 0)": {"ζ = 0": [-8, 0, 0, 0, 29, 38, 42, 51, 59, 83, 99, 105, 108, 116, 136, 143, 151, 155, 161, 166, 177, 196, 216, 224, 243, 248, 253, 255, 258, 265, 273, 277, 277, 288, 291, 292, 295, 299, 306, 307, 313, 316, 324, 325, 326, 330, 336, 339, 345, 354, 356, 358, 374, 376], "ζ = 1/2*": [-14, -14, 33, 34, 69, 71, 135, 141, 149, 154, 155, 161, 162, 169, 175, 178, 184, 191, 198, 212, 218, 221, 228, 231, 236, 241, 243, 244, 257, 273, 274, 283, 286, 290, 295, 295, 298, 299, 300, 308, 309, 312, 316, 319, 322, 322, 325, 326, 332, 338, 340, 343, 344, 355], "ζ = 1": [-11, -10, 27, 39, 42, 50, 51, 62, 74, 82, 88, 109, 113, 118, 124, 143, 151, 156, 159, 160, 175, 182, 212, 229, 243, 243, 249, 261, 262, 269, 275, 276, 277, 288, 289, 293, 301, 302, 303, 306, 310, 313, 315, 321, 327, 332, 338, 344, 345, 347, 356, 362, 377, 385]}, "(0, 0, ζ)": {"ζ = 0": [-14, -8, 0, 0, 0, 38, 43, 58, 59, 84, 99, 105, 107, 114, 136, 143, 153, 155, 160, 166, 178, 196, 216, 225, 243, 248, 253, 255, 258, 265, 275, 276, 278, 289, 290, 292, 296, 299, 302, 306, 309, 314, 317, 326, 326, 332, 336, 339, 344, 352, 358, 361, 375, 379], "ζ = 1/4*": [-12, -9, 16, 30, 35, 42, 44, 59, 67, 76, 88, 106, 108, 120, 128, 145, 153, 154, 158, 162, 182, 190, 219, 224, 243, 245, 255, 258, 262, 264, 273, 276, 278, 286, 290, 294, 299, 299, 303, 307, 309, 314, 317, 322, 328, 332, 335, 341, 344, 352, 359, 361, 375, 382], "ζ = 1/2": [-11, -10, 19, 40, 46, 52, 56, 58, 69, 69, 89, 97, 107, 117, 137, 144, 148, 151, 156, 158, 183, 189, 222, 224, 241, 244, 258, 260, 264, 264, 272, 275, 276, 284, 289, 296, 299, 302, 304, 307, 309, 315, 317, 319, 329, 332, 334, 343, 344, 352, 359, 360, 378, 383]}}, "density_of_states": {"bin_width_cm-1": 20, "percent_of_modes": [1, 4, 4, 3, 2, 3, 4, 7, 6, 4, 4, 5, 6, 7, 8, 13, 9, 7, 3, 0], "percent_imaginary": 1.1}, "mean_frequency_cm-1": null, "zero_point_energy_meV_per_atom": null, "vibrational_entropy_J_per_K_mol_atoms": null, "isochoric_heat_capacity_J_per_K_mol_atoms": null}, "structure": {"cell": {"a": 19.38, "b": 3.485, "c": 12.017, "beta": 121.88}, "sites": [["In", "4i", 0.2283, 0, 0.3116], ["Cr", "2a", 0, 0, 0], ["Cr", "2c", 0, 0, 0.5], ["Cr", "4i", 0.3362, 0, 0.1127], ["Cr", "4i", 0.4869, 0, 0.728], ["S", "4i", 0.0768, 0, 0.8939], ["S", "4i", 0.0899, 0, 0.4158], ["S", "4i", 0.2456, 0, 0.8821], ["S", "4i", 0.4195, 0, 0.8466], ["S", "4i", 0.4219, 0, 0.3503]], "relaxed_in": "r²SCAN", "starting_structure": "a guess, made by putting other elements into another crystal's structure, and relaxing or resizing it with learned potentials"}, "ground_state": {"method": "r²SCAN", "program": "our DFT code", "energy_above_hull_meV_per_atom": 2, "magnetic_order": "antiferromagnetic"}, "notes_on_the_results": {"notes": ["There are imaginary modes at 6 of the 6 wavevectors that were calculated. The lowest calculated mode is 16i cm⁻¹ at q = (1/2, 1/2, 0). It has 100% of its kinetic energy on In, and moves the atoms mostly along a. In moves furthest. So the crystal would probably distort at 0 K, unless zero-point motion prevents it. Heat can make such a structure stable, which harmonic phonons can't show.", "The sums over the modes don't count as values, since they need every mode to be real. With every imaginary mode, which is 1.1% of all, taken as a real one of the same size, the sums over the zone give a mean frequency of 226 cm⁻¹, a zero-point energy of 42.0 meV per atom, and at 298 K an entropy of 29.0 and a heat capacity of 22.3 J/(K·mol of atoms).", "The forces are those of its calculated antiferromagnetic order at 0 K.", "The remaining notes are on the crystal's structure and ground state.", "In its magnetic order, a distortion shifts atoms by up to 0.04 Å, which is averaged out in the structure that is given.", "Without a U, the gap in r²SCAN of a compound with moments on an open d shell can be several times too narrow."]}, "run_times": {"this_property": ["Our DFT code, r²SCAN single point, 289 runs (spin-polarised): from 22 s (36 atoms, 48 k-points) to 4.2 min (72 atoms, 24 k-points) on 16 vCPUs, summing to 8.0 h.", "Our DFT code, PBEsol+U single point, 2 runs (36 atoms, spin-polarised): 11 s (20 k-points) and 20 s (96 k-points) on 16 vCPUs.", "Our DFT code, PBEsol+U relaxation, 2 runs (36 atoms, spin-polarised): 74 s (40 k-points, 7 steps) and 75 s (90 k-points, 2 steps) on 16 vCPUs (Intel Xeon).", "Our DFT code, PBEsol+U single point with band energies, 3 runs (36 atoms, 90 k-points, spin-polarised): from 56 s (bands at 44 k-points) to 2.1 min (bands at 78 k-points) on 16 vCPUs, summing to 4.2 min.", "Our DFT code, PBEsol+U DFPT permittivity and Born charges with their ground state (36 atoms, 45 k-points, further k-points of its own for the field's response, spin-polarised): 8.2 min on 16 vCPUs (Intel Xeon).", "phonopy, phonon spectrum and thermal properties from given force constants (18 atoms): 6 s on 4 vCPUs (AMD EPYC).", "phonopy, phonon density of states from given force constants (18 atoms): 4 s on 4 vCPUs (AMD EPYC).", "phonopy, phonon dispersion from given force constants (18 atoms): 2 s on 4 vCPUs (AMD EPYC).", "Together these used 133 vCPU-hours."]}}